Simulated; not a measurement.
{"formula": "MnAl2TiO6", "space_group": "R3", "property": "orbital make-up of the electronic states", "method": {"name": "r²SCAN+U (U = 1.7 eV on Mn and 1.4 eV on Ti), with Löwdin's projections of the states", "program": "our DFT code", "known_error": "In our tests on eleven compounds of Cr to Ni, VASP's U, which acts on other orbitals than our DFT code's, gave the d states 1 to 9 points more of the valence edge, in one made the lowest empty state another band's, and moved the d states' centre up by up to 0.4 eV and the anion's p down by up to 0.6 in the five where those were compared, while another choice of orbitals often changes a share by 10 to 60% of itself."}, "notes": ["Our DFT code projects the states on free atoms' orbitals, made orthogonal by Löwdin's method, and our own script averages over energy, so counts and shares are approximate.", "A shell's centre is the mean energy of the middle 80% of its filled states, over all its element's atoms, and its marks are the means around their 10% and 90% points. Its count includes its share of the bonds, so a formally empty shell has one too.", "What a shell has below the lowest energy that is counted, as in the 2s bands of N, O and F, is left out, so its count can be short.", "Energies are from the valence-band top, and states are counted down to −12 eV. A shell may have gaps between its marks, so its centre is a mean and needn't be a level. Weight in a distant band can pull a mark far out, and the centre too.", "The U lowers the filled states of the shell that it acts on and raises the empty ones, so these figures depend on its size.", "The shares of the highest filled and the lowest empty state are means over any states that are degenerate with them. Those within 0.3 eV can differ, since a flatter band nearby can outweigh that state.", "The rest of the states lies in shells that aren't named, such as most elements' outer s, or in no orbital, as between the atoms. Most metals' empty p shells aren't projected on, so their neighbours' counts and shares take in part of that weight.", "The remaining notes are on the crystal's structure and ground state.", "In our tests on oxides of divalent Mn or Ni, the gap in r²SCAN with a U was mostly too narrow, by up to 1.8 eV.", "r²SCAN+U can choose the wrong magnetic order, or give one to a crystal that really has none."], "values": {"filled_shells": {"Mn 3d": {"electrons_per_atom": 5.2, "centre_eV": -2.19, "lower_mark_eV": -5.0, "upper_mark_eV": -0.1}, "Al 3p": {"electrons_per_atom": 0.7, "centre_eV": -5.37, "lower_mark_eV": -6.8, "upper_mark_eV": -3.3}, "Ti 3d": {"electrons_per_atom": 1.9, "centre_eV": -4.44, "lower_mark_eV": -6.7, "upper_mark_eV": -1.8}, "O 2p": {"electrons_per_atom": 5.1, "centre_eV": -3.9, "lower_mark_eV": -6.5, "upper_mark_eV": -1.9}}, "shares_within_0.3_eV_of_the_valence_band_top_percent": {"Mn 3d": 51, "O 2p": 41, "Ti 3d": 5, "the rest": 3}, "shares_within_0.3_eV_of_the_conduction_band_bottom_percent": {"Ti 3d": 83, "O 2p": 11, "Mn 3d": 1, "Al 3p": 1, "the rest": 4}, "shares_of_the_highest_filled_state_percent": {"Mn 3d": 50, "O 2p": 42, "Ti 3d": 5, "the rest": 3}, "shares_of_the_lowest_empty_state_percent": {"Ti 3d": 84, "O 2p": 7, "Mn 3d": 2, "Al 3p": 1, "the rest": 5}}, "structure": {"cell": {"a": 4.983, "c": 13.307}, "sites": [["Mn", "3a", 0, 0, 0], ["Al", "3a", 0, 0, 0.2199], ["Al", "3a", 0, 0, 0.7206], ["Ti", "3a", 0, 0, 0.514], ["O", "9b", 0.0294, 0.3421, 0.7936], ["O", "9b", 0.0717, 0.718, 0.2882]], "relaxed_in": "r²SCAN+U (U = 1.7 eV on Mn and 1.4 eV on Ti)", "starting_structure": "a calculated one from the Alexandria database"}, "ground_state": {"method": "r²SCAN+U", "program": "our DFT code", "energy_above_hull_meV_per_atom": 60, "magnetic_order": "antiferromagnetic"}, "run_times": {"this_property": ["Our DFT code, r²SCAN+U single point with density of states (20 atoms, 6×6×6 k-mesh, 13×13×13 k-mesh for the density of states, spin-polarised): 73 s on 16 vCPUs (AMD EPYC)."]}}